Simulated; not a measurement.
{"formula": "Rb4PaNp3O12", "space_group": "C2/m", "property": "band gap", "method": {"name": "HSE06, without phonons or spin–orbit coupling", "program": "dft", "known_error": "We have no test on such magnets, and in our tests on four magnetic dioxides of actinides HSE06 missed the measured gap by 0.3 eV on average."}, "notes": ["Whether the gap is direct is left open, since the calculated cell is nearly 4 copies of a smaller one, whose bands it folds together.", "Spin–orbit coupling, which is left out, splits a partly filled f shell, and may change this gap markedly.", "The remaining notes are on the crystal's structure and ground state.", "The crystal's structure is within 0.1 Å of space group Immm.", "Few compounds of Pa have been made, so a missing competing phase is likelier than usual.", "A partly filled 5f shell has several states in r²SCAN, and a calculation can end in one that is up to 0.1 eV per atom above the lowest, with another gap and another ranking of the magnetic orders. An order of the 5f electrons can distort a crystal far more here than it really does: in our tests it strained a cubic one by 3.5%.", "The ground state's moments on neptunium are the spins alone, without the orbital moments that spin–orbit coupling brings. The real moments on neptunium, and their order, may be quite different, or they may vanish.", "r²SCAN puts the filled 5f levels of neptunium too high and the empty ones too low, so the real gap may be much wider than r²SCAN's, as it was by 1.5 to 2 eV in our tests of three dioxides.", "r²SCAN can choose the wrong magnetic order, or give one to a crystal that really has none."], "caution": "Some of these results are doubtful; see the notes after them.", "values": {"band_gap_eV": 3.05, "gap_type": null, "least_direct_gap_eV": null, "band_gap_with_spin_orbit_eV": null}, "structure": {"cell": {"a": 12.24, "b": 8.689, "c": 8.668, "beta": 134.65}, "sites": [["Rb", "4e", 0.25, 0.25, 0], ["Rb", "4f", 0.25, 0.25, 0.5], ["Pa", "2a", 0, 0, 0], ["Np", "2b", 0, 0.5, 0], ["Np", "2c", 0, 0, 0.5], ["Np", "2d", 0, 0.5, 0.5], ["O", "4g", 0, 0.265, 0], ["O", "4h", 0, 0.2661, 0.5], ["O", "4i", 0.0003, 0, 0.747], ["O", "4i", 0.2356, 0, 0.7362], ["O", "4i", 0.2379, 0, 0.235], ["O", "4i", 0.4979, 0, 0.246]], "relaxed_in": "r²SCAN", "starting_structure": "a calculated one from the Alexandria database"}, "ground_state": {"method": "r²SCAN", "program": "dft", "energy_above_hull_meV_per_atom": 43, "band_gap_eV": 0.66, "band_gap_with_spin_orbit_eV": 0.53, "magnetic_order": "ferrimagnetic", "kind_of_order_is_decided_in_this_method": false}, "notes_on_the_results": {"notes": ["HSE06's state is the lower of two that were found with the d or f orbitals filled differently, by 6 meV per atom.", "HSE06 with spin–orbit coupling isn't set up here for magnets. The change that the coupling makes in r²SCAN would leave a gap of 2.92 eV, but what it does to this partly filled shell there needn't hold in HSE06.", "The remaining notes are on the crystal's structure and ground state.", "The crystal's relaxation began in space group Im-3m with 20 atoms in the primitive cell, and didn't keep that symmetry.", "The magnetic order is undecided, since most of the net moment is that of Np spins, alone or in chains or layers, on which the other spins' couplings largely cancel, and no order was obtained that differs only in that these alternate.", "Against the structure on which the magnetic orders were first compared, the lowest one's relaxation shifts atoms by up to 0.14 Å."]}, "run_times": {"this_property": ["HSE06 single point with band energies, 2 runs (20 atoms, 3×3×3 k-mesh, bands at 9 k-points, spin-polarised): 16 to 22 min each on 16 vCPUs (Intel Xeon).", "PBEsol+U single point, 3 runs (20 atoms, 2×2×2 k-mesh, spin-polarised): 47 s to 3.3 min each on 4 vCPUs (Intel Xeon), summing to 5.4 min.", "PBEsol+U search for the lowest filling of the orbitals (20 atoms, 2×2×2 k-mesh, spin-polarised, light settings): 5.4 min on 4 vCPUs (Intel Xeon).", "Together these used 11 vCPU-hours."]}}